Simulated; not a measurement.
{"formula": "AgGa(IO3)4", "space_group": "P-1", "property": "band gap under pressure", "method": {"name": "r²SCAN+rVV10, from cells of slightly less and more volume with the shape and atoms relaxed, at 0 K", "program": "dft", "known_error": "In our tests of r²SCAN on nine mostly stiff crystals without moments, the gap's dE/d ln V was on average 1.0 eV from the measured one and its dE/dP 7 meV per GPa, though a soft crystal's error per GPa can be many times that."}, "notes": ["Its molecules, chains or layers are only weakly bound to one another, so the modulus, and any slope per GPa, is rough.", "The slopes leave out spin–orbit coupling, which can change them.", "The remaining notes are on the crystal's structure and ground state.", "r²SCAN+rVV10 puts Cu's and Ag's filled d levels too high, so such a compound's gap is typically 0.8 to 1.5 eV too narrow, and can close.", "With spin–orbit coupling a gap in r²SCAN+rVV10 is usually too narrow, so it needn't be nearer the real one than the gap without."], "caution": "Some of these results are doubtful; see the notes after them.", "values": {"gap_slope_with_pressure_meV_per_GPa": 12.1, "gap_slope_with_log_volume_eV": -0.53, "least_direct_gap_slope_with_log_volume_eV": -0.51, "hydrostatic_bulk_modulus_GPa": 43.4}, "structure": {"cell": {"a": 7.045, "b": 7.531, "c": 9.973, "alpha": 87.41, "beta": 78.02, "gamma": 79.03}, "sites": [["Ag", "2i", 0.1013, 0.3585, 0.0753], ["Ga", "2i", 0.4218, 0.4919, 0.7771], ["I", "2i", 0.1595, 0.1854, 0.7433], ["I", "2i", 0.2391, 0.7269, 0.4888], ["I", "2i", 0.2916, 0.2241, 0.3527], ["I", "2i", 0.3478, 0.8376, 0.0115], ["O", "2i", 0.0643, 0.2109, 0.2986], ["O", "2i", 0.0954, 0.783, 0.2708], ["O", "2i", 0.1182, 0.1079, 0.9217], ["O", "2i", 0.1633, 0.4208, 0.79], ["O", "2i", 0.1859, 0.3466, 0.5123], ["O", "2i", 0.218, 0.966, 0.5121], ["O", "2i", 0.2651, 0.6843, 0.9069], ["O", "2i", 0.3304, 0.4252, 0.2417], ["O", "2i", 0.3831, 0.6631, 0.6238], ["O", "2i", 0.4559, 0.3306, 0.9345], ["O", "2i", 0.4588, 0.7121, 0.3485], ["O", "2i", 0.4796, 0.0708, 0.1249]], "relaxed_in": "r²SCAN+rVV10", "starting_structure": "a measured one from the Crystallography Open Database"}, "ground_state": {"method": "r²SCAN+rVV10", "program": "dft", "energy_above_hull_meV_per_atom": 0, "band_gap_eV": 3.12, "band_gap_with_spin_orbit_eV": 3.01, "magnetic_order": "none"}, "notes_on_the_results": {"notes": ["With 2% less and more volume (steps of 0.02 in ln V), and the shape and atoms relaxed, the pressure changes by +0.93 and −0.81 GPa, which is a bulk modulus of 43.4 GPa. Each 1% of volume changes a by 0.44%, b by 0.37% and c by 0.16%, and the angles too.", "The r²SCAN+rVV10 gap changes by +10 meV when squeezed and by −11 meV when stretched, so dE/d ln V is −0.53 eV and dE/dP is 12.1 meV per GPa.", "The gap stays direct, so the least direct gap has nearly the same slope.", "A slope of under 1 eV in the volume is within the method's error, so even its sign is unsure.", "The remaining notes are on the crystal's structure and ground state.", "The ground state's band edges weren't searched for again with spin–orbit coupling, so its gap with that may be too wide."]}, "run_times": {"this_property": ["r²SCAN+rVV10 relaxation in a fixed cell, 9 runs (36 atoms, 80 k-points): from 42 s (3 steps) to 4.2 min (7 steps) on 16 vCPUs, summing to 13 min.", "r²SCAN+rVV10 single point with band energies, 3 runs (36 atoms, 24 k-points, bands at 40 k-points): 13 to 36 s each on 16 vCPUs, summing to 65 s.", "Together these used 3.9 vCPU-hours."]}}